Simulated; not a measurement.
{"formula": "K2PdH2F8", "space_group": "P2_1/c", "property": "spin–orbit splittings at the band edges", "method": {"name": "r²SCAN with spin–orbit coupling", "program": "dft", "known_error": "In our tests on 11 semiconductors with no atom heavier than tellurium, r²SCAN's split-off energies were typically 5% under the measured ones (in Carrier and Wei, arXiv:cond-mat/0403409), while its gaps are usually too narrow, and its spin splittings have had only one test against measurement (Sakano et al., arXiv:1205.3005)."}, "notes": ["The bands, and so the gap, were made self-consistent with spin–orbit coupling, with no atom moved.", "The crystal has an inversion, which with time reversal keeps every level twofold, so no band's spins are split.", "Coordinates of k are in the reciprocal axes of the conventional cell.", "The remaining notes are on the crystal's structure and ground state.", "In our tests on compounds of Rh, Ir, Pd, Pt or Au with oxygen or a halogen, the gap in r²SCAN was typically 30 to 50% narrower than HSE06's, which may itself be too wide."], "structure": {"cell": {"a": 5.349, "b": 7.942, "c": 8.519, "beta": 92.38}, "sites": [["K", "4e", 0.427, 0.1877, 0.7165], ["Pd", "2a", 0, 0, 0], ["H", "4e", 0.1439, 0.6609, 0.0495], ["F", "4e", 0.0922, 0.2318, 0.9665], ["F", "4e", 0.1727, 0.0035, 0.2014], ["F", "4e", 0.2969, 0.5713, 0.4026], ["F", "4e", 0.3019, 0.6034, 0.0569]], "relaxed_in": "r²SCAN", "starting_structure": "a guess, made by putting other elements into another crystal's structure, and relaxing or resizing it with learned potentials"}, "values": {"r²SCAN_gap_without_the_coupling_eV": 2.44, "r²SCAN_gap_with_the_coupling_eV": 2.42, "valence_top_at": "zone-boundary point k = (0.5, 0.5, −0.5)", "conduction_bottom_at": "Γ", "valence_spin_splitting_meV": 0, "valence_spin_splitting_coefficient_α_eV_Å": 0, "conduction_spin_splitting_meV": 0, "conduction_spin_splitting_coefficient_α_eV_Å": 0}, "ground_state": {"method": "r²SCAN", "program": "dft", "energy_above_hull_meV_per_atom": 0, "magnetic_order": "none"}, "notes_on_the_results": {"notes": ["Without the coupling, neither edge is a threefold level that lies clear of the other bands, so no split-off energy is given."]}, "run_times": {"this_property": ["r²SCAN+SOC single point with band energies (26 atoms, 24 k-points, with a search for the band edges over many further k-points): 36 s on 16 vCPUs (Intel Xeon)."]}}